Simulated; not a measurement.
{"property": "XPS core-level shifts at a defect", "host": "zinc-blende GaSb", "formula": "GaSb", "space_group": "F-43m", "defect": "Si on a site of Sb next to Te on a site of Sb", "symbol": "Si_Sb–Te_Sb(0)", "charge": 0, "series": ["Core-level shifts of Si in zinc-blende GaSb", "Core-level shifts of Te in zinc-blende GaSb", "Core-level shifts of the host's atoms around a guest on a site of Sb next to Te on a site of Sb in zinc-blende GaSb"], "method": "Every value is calculated by DFT, and not measured, in the plane-wave PAW program VASP 6.6.1. The cell has 216 sites, on a lattice from r²SCAN in our DFT code, with one mean-value k-point, a cutoff of 410 eV, a finer grid for the density than usual and the PAW files Ga_GW, Sb_d_GW, Si_GW and Te_GW. The Ga that gets a hole has Ga_d_GW instead, whose d shell is in the valence, both with the hole and without, but not in the relaxation or the table of atoms. The start is the lowest state of this charge in an earlier search of many sites, shapes and spins, in r²SCAN and HSE06. Its relaxation is in the meta-GGA r²SCAN, as a closed shell. That state's bonds, charges and core levels are used to choose at most three atoms, within 5.5 Å of the defect. On that structure, r²SCAN, the screened hybrid HSE06 and the GGA PBEsol give each one's binding energy as the difference of two total energies (ΔSCF), without and with a whole core hole. Its electron leaves the cell, the valence electrons relax, and the atoms and the other core electrons are held. The hole has no spin, and there is no spin–orbit coupling. Such an energy holds a constant of the PAW file, so only its shift is given, from a reference in the same supercell. Our own code aligns each cell with the perfect one by its far atoms' core levels, and takes out the potential of a charged defect's images, as Kumagai and Oba's point charges (Phys. Rev. B 89, 195205) in the crystal's calculated static permittivity. Bader charges are from critic2, with the smooth valence density summed in the whole density's basins, so they can differ from all-electron ones. The warm-ups start from neutral atoms' density, which in a charged cell draws a harmless warning from VASP's mixer (BRMIX).", "definitions": "A positive shift is to a higher binding energy. It's that between two peaks of one sample, with one Fermi level, in the limit of few defects. A defect that moves the Fermi level also moves all the peaks together, which isn't counted. A charged defect's own potential is counted, with no screening by free carriers or by a nearby defect of the other sign. The initial-state part is from the Kohn–Sham core level in the ground state, and the screening part is the rest, which is negative where the electrons screen the hole better than at the reference. The final state is the one that an SCF with a closed shell reached, and there are no satellites, widths or intensities. Few atoms lie beside a dilute defect, so a shift doesn't show that its peak could be seen. A small v is a vacancy.", "lab_check": "This method missed its lab check, whose mark was a mean miss of 25%. On 36 shifts of a host's atom with one or two known bonds changed, r²SCAN's mean miss was 0.63 eV, or 56% of the measured shifts' mean size (59% in HSE06 and 52% in PBEsol). Of the 34 that were measured at 0.3 eV or more, it gave 33 the right sign and 1 almost no shift, but it gave the smaller shift of Si–H in silicon the wrong sign. All are lines of O, C, Si, Ge or As, so no metal's line was checked, and none was measured at a lone defect in a bulk crystal. They are of the same bond at a surface, at an interface or in a film, where its strain, screening and charge differ. Our shift was too large in 13 of the 14 where our defect was charged (mostly O–H), and too small in 15 of the 22 where it was neutral. On 6 shifts between two forms of a guest, mostly in heavily doped or implanted samples, r²SCAN's mean miss was 2.55 eV (89%), with every sign right. Most of that miss is from two shifts in SiO₂ between forms of opposite charge, which it made about 2.5 times too large.", "known_error": "In our tests in r²SCAN, a cell about twice as large moved 35 shifts at 16 charged defects by a mean 0.02 eV (1.5% of their mean size) and at most 0.08, and 12 shifts at 6 neutral ones by a mean 0.04 eV (6%) and at most 0.15, at a deep defect in silicon. A cutoff of 600 eV with harder PAW files for the light elements moved 20 shifts by a mean 0.01 eV (0.7%). Like atoms' core levels in the perfect cells differ by up to 0.04 eV, and mostly by under 0.01, so a shift of under 0.1 eV means little. Searching 61 defects again, with three times the random moves, found a lower state at 7 of their 183 stable charges (4%).", "notes": ["With one k-point, atoms that should be alike beside a deep defect in silicon can differ in their places and shifts, and the most shifted of them is the one given. This host's narrow gap probably gives it the same error.", "In our tests on a few gas molecules, the frozen core of this PAW file for Si made Si 2p shifts about 10% larger than all-electron ΔSCF's in PySCF with bonds to F or Cl, and about 20% with bonds to O."], "lines": [{"line": "Si 2p", "atom": "Si1", "which": "the defect's own Si", "neighbours_in_r²SCAN": "4 Ga at 2.43 to 2.44 Å", "Bader_charge_in_r²SCAN_e": -0.1, "against": "the line of Si_Sb(-1) in the same crystal", "shift_eV": {"r²SCAN": 0.23, "PBEsol": 0.22}, "no_value": {"HSE06": "A run crashed, or passed its limit of time or memory."}, "agreement_between_methods": "The two methods agree on the sign. They span 0.01 eV, or 4% of their mean size.", "parts_in_r²SCAN_eV": {"initial_state": 0.23, "screening": 0.0}, "alignment_and_images_included_in_r²SCAN_eV": 0.15, "reference_sites_in_r²SCAN": [{"neighbours": "4 Ga at 2.43 Å", "Bader_charge_e": -0.1}]}, {"line": "Te 3d", "atom": "Te2", "which": "the defect's own Te", "neighbours_in_r²SCAN": "4 Ga at 2.75 to 2.82 Å", "Bader_charge_in_r²SCAN_e": -0.5, "against": "the line of Te_Sb(+1) in the same crystal", "shift_eV": {"r²SCAN": -0.24, "PBEsol": -0.22}, "no_value": {"HSE06": "A run crashed, or passed its limit of time or memory."}, "agreement_between_methods": "The two methods agree on the sign. They span 0.02 eV, or 9% of their mean size.", "parts_in_r²SCAN_eV": {"initial_state": -0.24, "screening": 0.0}, "alignment_and_images_included_in_r²SCAN_eV": -0.15, "reference_sites_in_r²SCAN": [{"neighbours": "4 Ga at 2.76 Å", "Bader_charge_e": -0.49}]}, {"line": "Ga 2p", "atom": "Ga3", "which": "the Ga whose bonds the defect changes most, or one of several such, which is on or near a site of its own, 2.4 Å from the nearest part of the defect", "neighbours_in_r²SCAN": "1 Si at 2.43 Å, 2 Sb at 2.67 Å and 1 Te at 2.82 Å", "Bader_charge_in_r²SCAN_e": 0.31, "against": "the line of Ga in the perfect crystal", "shift_eV": {"r²SCAN": 0.07, "HSE06": 0.08, "PBEsol": 0.06}, "agreement_between_methods": "The three methods agree that it's within 0.1 eV of zero. They span 0.02 eV.", "parts_in_r²SCAN_eV": {"initial_state": 0.01, "screening": 0.06}, "alignment_and_images_included_in_r²SCAN_eV": -0.01, "reference_sites_in_r²SCAN": [{"neighbours": "4 Sb at 2.65 Å", "Bader_charge_e": 0.31}]}], "structure_in_r²SCAN": {"shape": "One Si lies on a 4-fold site of Sb, with 4 Ga at 2.43 to 2.44 Å. One Te lies on a 4-fold site of Sb, with 4 Ga at 2.75 to 2.82 Å. Those two atoms are 4.32 Å apart.", "largest_force_eV_per_Å": 0.03, "triplet_above_the_closed_shell_at_this_structure_and_k_point_eV": 0.85, "nearest_and_most_shifted_atoms": {"columns": "atom, x, y and z (Å from the defect's middle), Bader charge (e), and initial-state shift (eV; Ga 2p, Sb 3d, Si 2p and Te 3d) from its own site in the perfect crystal, or for one of the defect's own atoms from its reference. The initial-state shifts of Ga are rough here, with the d shell frozen, which has moved them by up to 0.6 eV, or more than their size", "rows": ["Si1 -1.528 1.528 -0.016 -0.10 +0.23", "Te2 1.528 -1.528 0.017 -0.50 -0.24", "Ga3 -0.178 0.178 1.482 +0.31 +0.07", "Ga4 -2.937 0.108 -1.393 +0.27 -0.27", "Ga5 -0.108 2.938 -1.392 +0.27 -0.27", "Ga6 -2.920 2.920 1.423 +0.27 -0.28", "Ga7 -0.037 -3.123 -1.587 +0.37 +0.33", "Ga8 3.126 -3.126 1.585 +0.37 +0.38", "Ga9 3.124 0.038 -1.588 +0.37 +0.33", "Sb10 -4.548 1.498 -3.025 -0.32 -0.09", "Sb11 -1.498 4.548 -3.025 -0.32 -0.09", "Sb12 -4.543 4.543 0.027 -0.32 -0.09", "Sb13 1.495 1.540 -3.030 -0.32 +0.00", "Sb14 -1.539 -1.496 -3.031 -0.32 +0.00", "Sb15 -1.507 -1.531 3.050 -0.32 -0.01", "Sb16 1.531 1.507 3.050 -0.32 -0.01", "Sb17 4.623 -4.623 -0.009 -0.31 +0.09"]}, "references": {"Si_Sb(-1)": "One Si lies on a 4-fold site of Sb, with 4 Ga at 2.43 Å.", "Te_Sb(+1)": "One Te lies on a 4-fold site of Sb, with 4 Ga at 2.76 Å."}, "primitive_cell_Å": ["3.0663 -3.0663 0.0000", "-3.0662 0.0000 -3.0659", "3.0663 3.0663 0.0000"], "supercell_matrix": [[3, 6, 3], [3, 0, 3], [3, 0, -3]], "nearest_image_Å": 18.4}, "run_times": ["r²SCAN relaxation in VASP, with core levels and a triplet's single point, 3 runs (216 atoms): 4,816 to 6,126 s each on 16 vCPUs (AMD EPYC, Intel Xeon).", "r²SCAN relaxation of the perfect cell in VASP, with core levels (216 atoms): 5,455 s on 16 vCPUs (Intel Xeon).", "r²SCAN single point in VASP, and its Bader charges in critic2, 4 runs (216 atoms): 3,368 to 4,642 s each on 16 vCPUs (AMD EPYC, Intel Xeon).", "r²SCAN single points without a core hole and with each, in VASP, from a semilocal warm-up, 6 runs (216 atoms): 3,869 to 9,005 s each on 16 vCPUs (AMD EPYC, Intel Xeon).", "HSE06 single point in VASP, with no result as it passed its time limit: 25,204 s on 16 vCPUs (AMD EPYC).", "HSE06 single point with a core hole, in VASP, from a semilocal warm-up, 7 runs (216 atoms): 13,760 to 19,507 s each on 16 vCPUs (AMD EPYC, Intel Xeon).", "HSE06 single point without a core hole, in VASP, from a semilocal warm-up, 5 runs (216 atoms): 12,891 to 23,189 s each on 16 vCPUs (AMD EPYC, Intel Xeon).", "PBEsol single points without a core hole and with each, in VASP, from a semilocal warm-up, 6 runs (216 atoms): 2,411 to 5,473 s each on 16 vCPUs (AMD EPYC, Intel Xeon).", "PBEsol single point without a core hole, in VASP, from a semilocal warm-up (216 atoms): 2,911 s on 16 vCPUs (AMD EPYC)."]}